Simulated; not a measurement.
{"formula": "Ba2Mg6ZnIn", "space_group": "R-3m", "property": "orbital make-up of the electronic states", "method": {"name": "r²SCAN, with Löwdin's projections of the states", "program": "our DFT code", "known_error": "In our tests on 61 crystals, our DFT code and VASP agreed within 0.05 eV on a centre and 1 point on a share nine times in ten, but another choice of orbitals often changes a share by 10 to 60% of itself, and typically moves a centre by 0.1 eV, or by 0.3 for an early metal's d and 0.7 for a metal's p."}, "notes": ["Our DFT code projects the states on free atoms' orbitals, made orthogonal by Löwdin's method, and our own script averages over energy, so counts and shares are approximate.", "A shell's centre is the mean energy of the middle 80% of its filled states, over all its element's atoms, and its marks are the means around their 10% and 90% points. Its count includes its share of the bonds, so a formally empty shell has one too.", "In our tests against measurement (in arXiv:1505.05245 and arXiv:2007.11150), r²SCAN put the d states of Zn and Cd 1.6 to 3.2 eV too high.", "Energies are from the Fermi level, and states are counted down to −17 eV. A shell may have gaps between its marks, so its centre is a mean and needn't be a level. Weight in a distant band can pull a mark far out, and the centre too.", "Densities of states are of both spins, and are converged to about 5%, except beside narrow peaks and in dips. Those at the Fermi level are averaged over about 0.1 eV, so beside a steep edge they take in its tail.", "The empty d shell of Ba is projected on for the shares, and not for the counts.", "The d shell of Ba is wide enough to take in part of the neighbours' states, so its weight at the Fermi level can be too high.", "These states are calculated without spin–orbit coupling, which would split Ba 5p and In 5p."], "caution": "Some of these results are doubtful; see the notes after them.", "structure": {"cell": {"a": 7.269, "c": 19.661}, "sites": [["Ba", "6c", 0, 0, 0.2074], ["Mg", "18h", 0.1394, 0.8606, 0.6192], ["Zn", "3a", 0, 0, 0], ["In", "3b", 0, 0, 0.5]], "relaxed_in": "r²SCAN", "starting_structure": "a calculated one from the Alexandria database"}, "values": {"filled_shells": {"Ba 5p": {"electrons_per_atom": 6.0, "centre_eV": -14.48, "lower_mark_eV": -14.6, "upper_mark_eV": -14.4}, "Zn 3d": {"electrons_per_atom": 10.0, "centre_eV": -7.61, "lower_mark_eV": -7.7, "upper_mark_eV": -7.5}, "In 5s": {"electrons_per_atom": 1.7, "centre_eV": -5.62, "lower_mark_eV": -6.7, "upper_mark_eV": -2.2}, "In 5p": {"electrons_per_atom": 4.0, "centre_eV": -1.85, "lower_mark_eV": -4.0, "upper_mark_eV": -0.5}}, "states_at_the_fermi_level_per_eV_per_atom": 0.46, "mean_states_per_eV_per_atom_in_ranges_from_the_fermi_level": {"−1.5 to 0 eV": 0.49, "−0.3 to 0 eV": 0.44, "0 to 0.3 eV": 0.39, "0 to 1.5 eV": 0.52}, "shares_at_the_fermi_level_percent": {"Ba 5d": 35, "In 5p": 8, "the rest": 57}, "states_at_the_fermi_level_per_eV_per_atom_of_its_element": {"Ba 5d": 0.8, "Zn 3d": 0.004, "In 5s": 0.016, "In 5p": 0.37}}, "ground_state": {"method": "r²SCAN", "program": "our DFT code", "energy_above_hull_meV_per_atom": 75, "magnetic_order": "none"}, "notes_on_the_results": {"notes": ["Within 1.5 eV of the Fermi level the density of states, per eV and atom and averaged over about 0.1 eV, is highest (0.80) at +1.30 eV. Within 1.5 eV of the Fermi level it is lowest (0.29) at +0.40 eV.", "The rest of the states lies in shells that aren't named, such as most elements' outer s, or in no orbital, as between the atoms. At the Fermi level it is so large that the named shells are a poor description. Most metals' empty p shells aren't projected on, so their neighbours' counts and shares take in part of that weight."]}, "run_times": {"this_property": ["Our DFT code, r²SCAN single point with density of states, 2 runs (10 atoms, 6×6×6 k-mesh, 11×11×11 k-mesh for the density of states): 32 to 34 s each on 16 vCPUs (Intel Xeon).", "Of these, the runs added for the analysis of the shells (methods run: r²SCAN) used 9.1 vCPU-minutes.", "Of these, the runs added for the analysis of the Fermi level (methods run: r²SCAN) used 8.5 vCPU-minutes.", "A calculation may also rest on runs that weren't added for it."]}}